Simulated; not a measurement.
{"formula": "SrUTaO6", "space_group": "P-31c", "property": "relaxed structure and formation energy", "method": {"name": "r²SCAN+U (U = 1 eV on uranium)", "program": "dft", "known_error": "On oxides and halides of Ce and uranium in our tests, it missed measured formation enthalpies by 0.04 eV per atom on average."}, "notes": ["A learned potential took the relaxation's first steps, and DFT finished it. No distortion of lower symmetry was looked for, except any that an order of spins or orbitals brings, so the crystal may be unstable against one.", "The values with spin–orbit coupling rest on a further run, with no atom moved and the spins started along c. All the others leave it out.", "The hull is built from a list of measured and predicted phases of these elements, in the same method. Most of those were relaxed by a learned potential and then loosely by DFT, which in a few left the potential's cell as it was.", "The energies of the metals with a U, and of O₂, F₂ and Cl₂, each have a shift that is fitted to measured formation enthalpies.", "Our list of phases has no other structure of this formula, so none was compared.", "The moments on uranium are the spins alone, without the orbital moment, which opposes the spin and is usually as large or larger. The real moments on uranium, and their order, may be quite different, or they may vanish.", "Uranium has no stable isotope, so this crystal is radioactive.", "The formation energy isn't corrected for spin–orbit coupling.", "In our tests on UO₂, CeO₂ and CeF₃, the gap in r²SCAN+U was about 1 to 3 eV too narrow (against the measured gaps in Chen and Kaltsoyannis, J. Phys. Chem. C 126, 11426, 2022; Lukens et al., Chemical Science, 2023; and Itoh et al., Journal of Luminescence, 2009).", "With spin–orbit coupling a gap in r²SCAN+U is usually too narrow, so it needn't be nearer the real one than the gap without.", "r²SCAN+U can choose the wrong magnetic order, or give one to a crystal that really has none."], "caution": "Some of these results are doubtful; see the notes after them.", "structure": {"cell": {"a": 5.603, "c": 10.299}, "sites": [["Sr", "2b", 0, 0, 0], ["U", "2c", "1/3", "2/3", 0.25], ["Ta", "2d", "2/3", "1/3", 0.25], ["O", "12i", 0.0209, 0.3827, 0.6449]], "relaxed_in": "r²SCAN+U (U = 1 eV on uranium)", "before_relaxation": {"source": "a calculated one from the Alexandria database", "space_group": "P-31c", "cell": {"a": 5.626, "c": 10.492}, "sites": [["Sr", "2b", 0, 0, 0], ["U", "2c", "1/3", "2/3", 0.25], ["Ta", "2d", "2/3", "1/3", 0.25], ["O", "12i", 0.0192, 0.3815, 0.6459]]}}, "values": {"formation_energy_eV_per_atom": -3.416, "energy_above_hull_meV_per_atom": 48, "band_gap_eV": 2.35, "gap_is_direct": true, "least_direct_gap_eV": 2.35, "density_g_per_cm3": 7.15, "volume_Å3_per_atom": 15.56, "magnetic_order": "ferromagnetic", "kind_of_order_is_decided_in_this_method": false, "net_moment_μB_per_formula_unit": 1.0, "band_gap_with_spin_orbit_eV": 2.13, "dimensions_of_bonding": 3, "is_polar": false, "nearest_neighbours_Å": {"Ta–O": 2.0, "U–O": 2.15, "Sr–O": 2.57}, "neighbours": {"Sr": "6 O at 2.57 Å [SrO₆ octahedron]", "U": "6 O at 2.15 Å [UO₆ octahedron, angles 74 to 97°]", "Ta": "6 O at 2.00 Å [TaO₆ octahedron, angles 81 to 93°]", "O": "1 Ta at 2.00 Å, 1 U at 2.15 Å and 1 Sr at 2.57 Å"}, "shortest_distances_of_other_pairs_Å": {"U–Ta": 3.24}, "lowest_mixture_of_other_formulas": [{"formula": "SrTa2O6", "space_group": "Pnma", "share_of_atoms": 0.5, "formation_energy_eV_per_atom": -3.395, "structure_is_from": "the Materials Project"}, {"formula": "SrU4O11", "space_group": "P6_322", "share_of_atoms": 0.254, "formation_energy_eV_per_atom": -3.515, "structure_is_by_analogy": true}, {"formula": "Sr5U5O18", "space_group": "P-1", "share_of_atoms": 0.222, "formation_energy_eV_per_atom": -3.539, "structure_is_from": "the Materials Project"}, {"formula": "UO2", "space_group": "Cmce", "share_of_atoms": 0.024, "formation_energy_eV_per_atom": -3.696, "structure_is_from": "our own calculations"}], "energy_above_that_mixture_meV_per_atom": 48}, "notes_on_the_results": {"notes": ["The lowest orders that were compared lie within 1 meV per magnetic atom of each other, so in this method the crystal would order only below about 10 K, if at all, unless other pairs of spins couple more strongly.", "Through its 6 O, Sr shares corners with 6 U and 6 Ta. Through its 6 O, U shares edges with 3 Ta, and corners with 6 Sr. Through its 6 O, Ta shares edges with 3 U, and corners with 6 Sr.", "The formation energy is relative to fcc Sr (ferromagnetic in r²SCAN, unlike the real metal; the moments lower that metal by about 8 meV per Sr atom), uranium's fitted energy, bcc Ta and O₂'s fitted energy.", "The magnetic order is undecided, since the lowest states are too close to rank with confidence.", "Occupations of the f shells' natural orbitals, out of 1 for each spin, with U = 1 eV on uranium: U, majority 0.99, 0.26, 0.20 × 2, 0.08, 0.07 × 2 and minority 0.20, 0.15 × 2, 0.08, 0.07 × 2, 0.01. These 5f orbitals are found without spin–orbit coupling, which would mix them, so the real states are combinations of them.", "The electrons with a U may settle in several states, and this is the lowest that a search found in this cell.", "The band gap is direct, at a point near k = (0.37, 0, 0). Both edges of the gap belong to the majority spin. The valence bands are as high at a point near k = (0.25, 0.25, 0), to within 0.01 eV. Here k is in the reciprocal axes of the conventional cell."]}, "run_times": {"relaxation_and_ground_state": ["The learned potential PET-OMat, first guess at the structure, which DFT may not use (18 atoms): 12 s on 4 vCPUs (AMD EPYC).", "r²SCAN+U single point, 8 runs (18 atoms): from 12 s (48 k-points, light settings) to 55 s (48 k-points, spin-polarised) on 4 vCPUs (Intel Xeon), summing to 4.2 min.", "r²SCAN+U single point, 6 runs (spin-polarised): from 14 s (36 atoms, 32 k-points, light settings) to 47 s (18 atoms, 196 k-points) on 16 vCPUs (Intel Xeon), summing to 2.8 min.", "r²SCAN+U search for the lowest filling of the orbitals, 2 runs (18 atoms, 12 k-points, spin-polarised, light settings): 16 to 17 s each on 4 vCPUs (Intel Xeon).", "r²SCAN+U relaxation (18 atoms, 48 k-points, spin-polarised, 6 steps): 47 s on 16 vCPUs (Intel Xeon).", "r²SCAN+U single point with band energies, 3 runs (18 atoms, spin-polarised): from 24 s (32 k-points, bands at 17 k-points) to 41 s (196 k-points, bands at 37 k-points) on 16 vCPUs (Intel Xeon), summing to 96 s.", "r²SCAN+U+SOC single point with band energies, 2 runs (18 atoms, 32 k-points): 1.9 min (bands at 17 k-points) and 6.3 min (with a search for the band edges over many further k-points) on 16 vCPUs (Intel Xeon).", "Together these used 3.9 vCPU-hours."]}}